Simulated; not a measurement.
{"formula": "Cu2SnF8", "space_group": "C2/m", "property": "relaxed structure and formation energy", "method": {"name": "r²SCAN+U (U = 3 eV on Cu)", "program": "dft", "known_error": "On oxides, oxysalts and halides of mono- and divalent Cu in our tests, each left out of the fit of its elements' energies, it missed measured formation enthalpies by 0.02 eV per atom on average. Its competing phases and elements may have used any of our builds. Put on one zero, their energies agreed within 0.13 meV per atom in nine of ten, but about one magnetic run in fifty ended in another state."}, "notes": ["A learned potential took the relaxation's first steps, and DFT finished it. No distortion of lower symmetry was looked for, except any that an order of spins or orbitals brings, so the crystal may be unstable against one.", "The values with spin–orbit coupling rest on a further run, with no atom moved and the spins started along c. All the others leave it out.", "The hull is built from a list of measured and predicted phases of these elements, in the same method. Most of those were relaxed by a learned potential and then loosely by DFT, which in a few left the potential's cell as it was.", "The energies of the metals with a U, and of O₂, F₂ and Cl₂, each have a shift that is fitted to measured formation enthalpies.", "A label such as F1 counts that element's sites, in the structure's order.", "The formation energy is relative to Cu's fitted energy, grey Sn and F₂'s fitted energy.", "Our list of phases has no other structure of this formula, so none was compared.", "Its gap is called direct or indirect in the zone of the magnetic cell, which is twice as large as the crystal's primitive cell and folds its bands.", "In our tests on five chlorides and bromides, the gap in r²SCAN with a U was up to 1.5 eV too narrow. We have tested no fluoride, whose gap may be several eV too narrow.", "r²SCAN+U can choose the wrong magnetic order, or give one to a crystal that really has none."], "caution": "Some of these results are doubtful; see the notes after them.", "structure": {"cell": {"a": 8.889, "b": 6.815, "c": 4.511, "beta": 92.41}, "sites": [["Cu", "4i", 0.3837, 0, 0.7396], ["Sn", "2a", 0, 0, 0], ["F", "4i", 0.17, 0, 0.7282], ["F", "4i", 0.4075, 0, 0.2514], ["F", "8j", 0.1093, 0.2045, 0.2298]], "relaxed_in": "r²SCAN+U (U = 3 eV on Cu)", "before_relaxation": {"source": "a calculated one from the Alexandria database", "space_group": "C2/m", "cell": {"a": 9.086, "b": 6.877, "c": 4.625, "beta": 91.29}, "sites": [["Cu", "4i", 0.3845, 0, 0.7452], ["Sn", "2a", 0, 0, 0], ["F", "4i", 0.172, 0, 0.7308], ["F", "4i", 0.4088, 0, 0.2548], ["F", "8j", 0.1076, 0.205, 0.2292]]}}, "values": {"formation_energy_eV_per_atom": -2.218, "energy_above_hull_meV_per_atom": 47, "band_gap_eV": 2.51, "gap_is_direct": false, "least_direct_gap_eV": 2.87, "density_g_per_cm3": 4.84, "volume_Å3_per_atom": 12.41, "magnetic_order": "antiferromagnetic", "kind_of_order_is_decided_in_this_method": true, "net_moment_μB_per_formula_unit": 0.0, "formation_energy_with_spin_orbit_eV_per_atom": -2.216, "band_gap_with_spin_orbit_eV": 2.51, "dimensions_of_bonding": 3, "is_polar": false, "nearest_neighbours_Å": {"Cu–F": 1.85, "Sn–F": 1.97}, "neighbours": {"Cu": "6 F at 1.85 to 2.31 Å [CuF₆ octahedron, uneven bonds, angles 83 to 96°]", "Sn": "6 F (4 at 1.97 and 2 at 1.99 Å) [SnF₆ octahedron]", "F1": "1 Cu at 1.90 Å and 1 Sn at 1.99 Å (Cu–F–Sn 140°)", "F2": "3 Cu (1 at 1.85, 1 at 2.22 and 1 at 2.31 Å)", "F3": "1 Sn at 1.97 Å and 1 Cu at 2.02 Å (Sn–F–Cu 139°)"}, "shortest_distances_of_other_pairs_Å": {"Cu–Cu": 3.05, "Cu–Sn": 3.65}, "lowest_mixture_of_other_formulas": [{"formula": "CuSnF6", "space_group": "P-1", "share_of_atoms": 0.727, "formation_energy_eV_per_atom": -2.41, "structure_is_from": "the Materials Project"}, {"formula": "CuF2", "space_group": "P2_1/c", "share_of_atoms": 0.273, "formation_energy_eV_per_atom": -1.878, "structure_is_from": "the Materials Project"}], "energy_above_that_mixture_meV_per_atom": 47}, "notes_on_the_results": {"notes": ["Through its 6 F, Cu shares edges with 2 Cu, and corners with 2 Cu (Cu–F–Cu 169°) and 3 Sn. Through its 6 F, Sn shares corners with 6 Cu.", "Occupations of the d shells' natural orbitals, out of 1 for each spin, with U = 3 eV on Cu: Cu, majority 1.00 × 2, 0.99 × 3 and minority 1.00 × 2, 0.99 × 2, 0.19.", "The electrons with a U may settle in several states, and this is the lowest that a search found in this cell."]}, "run_times": {"relaxation_and_ground_state": ["The learned potential PET-MAD, first guess at the structure, which DFT may not use (11 atoms): 13 s on 4 vCPUs (AMD EPYC).", "r²SCAN+U single point, 13 runs: from 9 s (11 atoms, 64 k-points, light settings) to 24 s (22 atoms, 32 k-points, spin-polarised, light settings) on 4 vCPUs (AMD EPYC), summing to 3.7 min.", "r²SCAN+U single point, 7 runs (spin-polarised): from 9 s (22 atoms, 32 k-points, light settings) to 17 s (22 atoms, 144 k-points) on 16 vCPUs (AMD EPYC), summing to 86 s.", "r²SCAN+U search for the lowest filling of the orbitals, 2 runs (spin-polarised, light settings): 16 s (22 atoms, 18 k-points) and 73 s (11 atoms, 30 k-points) on 4 vCPUs (AMD EPYC).", "r²SCAN+U relaxation (11 atoms, 64 k-points, spin-polarised, 8 steps): 14 s on 16 vCPUs (AMD EPYC).", "r²SCAN+U single point with band energies, 3 runs (22 atoms, spin-polarised): from 10 s (24 k-points, bands at 13 k-points) to 33 s (144 k-points, bands at 95 k-points) on 16 vCPUs (AMD EPYC), summing to 68 s.", "r²SCAN+U+SOC single point with band energies (22 atoms, 24 k-points, bands at 13 k-points): 1.7 min on 16 vCPUs (AMD EPYC).", "Together these used 94 vCPU-minutes."]}}